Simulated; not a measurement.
{"formula": "BaAgCrTe3", "space_group": "P2_1/m", "property": "relaxed structure and formation energy", "method": {"name": "r²SCAN+rVV10", "program": "dft"}, "notes": ["A learned potential took the relaxation's first steps, and DFT finished it. No distortion of lower symmetry was looked for, except any that an order of spins or orbitals brings, so the crystal may be unstable against one.", "The values with spin–orbit coupling rest on a further run, with no atom moved and the spins started along c. All the others leave it out.", "The hull is built from a list of measured and predicted phases of these elements, in the same method. Most of those were relaxed by a learned potential and then loosely by DFT, which in a few left the potential's cell as it was.", "In our tests the cohesive energies of 22 transition metals missed by 0.4 eV per atom on average, and a compound carries its elements' errors in proportion.", "A label such as Te1 counts that element's sites, in the structure's order.", "Our list of phases has no other structure of this formula, so none was compared.", "Its gap is called direct or indirect in the zone of the magnetic cell, which is twice as large as the crystal's primitive cell and folds its bands.", "Its band edges weren't searched for again with spin–orbit coupling, so its gap with that may be too wide. Its two gaps alone don't show whether spin–orbit coupling has inverted the bands.", "r²SCAN+rVV10 can choose the wrong magnetic order, or give one to a crystal that really has none."], "caution": "Some of these results are doubtful; see the notes after them.", "values": {"formation_energy_eV_per_atom": -0.894, "energy_above_hull_meV_per_atom": 29, "cohesive_energy_eV_per_atom": 3.67, "band_gap_eV": 0.29, "gap_is_direct": true, "least_direct_gap_eV": 0.29, "density_g_per_cm3": 6.54, "volume_Å3_per_atom": 28.76, "magnetic_order": "antiferromagnetic", "kind_of_order_is_decided_in_this_method": true, "net_moment_μB_per_formula_unit": 0.0, "formation_energy_with_spin_orbit_eV_per_atom": -0.888, "band_gap_with_spin_orbit_eV": 0.15, "dimensions_of_bonding": 3, "is_polar": false, "nearest_neighbours_Å": {"Cr–Te": 2.72, "Ag–Te": 2.8, "Ba–Te": 3.47}, "neighbours": {"Ag": "4 Te (1 at 2.80, 2 at 2.85 and 1 at 2.90 Å) and 2 Ag at 2.87 Å [AgTe₄ tetrahedron, angles 99 to 120°]", "Ba": "8 Te at 3.47 to 3.90 Å and 3 Ag (1 at 3.72 and 2 at 3.81 Å)", "Cr": "6 Te (1 at 2.72, 2 at 2.80 and 3 at 2.85 Å) [CrTe₆ octahedron, angles 79 to 102°]", "Te1": "1 Ag at 2.80 Å, 2 Cr at 2.85 Å and 3 Ba (2 at 3.51 and 1 at 3.88 Å)", "Te2": "3 Cr (1 at 2.72 and 2 at 2.80 Å) and 2 Ba at 3.47 Å", "Te3": "3 Ag (2 at 2.85 and 1 at 2.90 Å), 1 Cr at 2.85 Å and 3 Ba (2 at 3.50 and 1 at 3.90 Å)"}, "shortest_distances_of_other_pairs_Å": {"Ag–Cr": 3.56}, "lowest_mixture_of_other_formulas": [{"formula": "Cr2Te3", "space_group": "P-31c", "share_of_atoms": 0.417, "formation_energy_eV_per_atom": -0.454, "structure_is_from": "the Materials Project"}, {"formula": "BaAg2Te2", "space_group": "Pnma", "share_of_atoms": 0.417, "formation_energy_eV_per_atom": -0.917, "structure_is_from": "the Materials Project"}, {"formula": "BaTe", "space_group": "Fm-3m", "share_of_atoms": 0.167, "formation_energy_eV_per_atom": -2.114, "structure_is_from": "the Materials Project"}], "energy_above_that_mixture_meV_per_atom": 29}, "structure": {"cell": {"a": 8.261, "b": 4.329, "c": 10.09, "beta": 106.98}, "sites": [["Ag", "2e", 0.0736, 0.25, 0.0906], ["Ba", "2e", 0.2256, 0.25, 0.7776], ["Cr", "2e", 0.6749, 0.25, 0.6494], ["Te", "2e", 0.1109, 0.25, 0.376], ["Te", "2e", 0.5459, 0.25, 0.3689], ["Te", "2e", 0.7158, 0.25, 0.94]], "relaxed_in": "r²SCAN+rVV10", "before_relaxation": {"source": "a calculated one from the Open Quantum Materials Database", "space_group": "P2_1/m", "cell": {"a": 8.331, "b": 4.352, "c": 10.138, "beta": 107.18}, "sites": [["Ag", "2e", 0.0766, 0.25, 0.0942], ["Ba", "2e", 0.2242, 0.25, 0.7755], ["Cr", "2e", 0.676, 0.25, 0.6496], ["Te", "2e", 0.1143, 0.25, 0.3805], ["Te", "2e", 0.542, 0.25, 0.3698], ["Te", "2e", 0.7154, 0.25, 0.9396]]}}, "notes_on_the_results": {"notes": ["Through its 4 Te, Ag shares edges with 2 Ag, 3 Ba and 2 Cr, and corners with 2 Ag (Ag–Te–Ag 99°), 6 Ba and 1 Cr. Through its 8 Te, Ba shares faces with 2 Ba and 1 Cr, edges with 3 Ag, 4 Ba and 3 Cr, and corners with 6 Ag and 6 Cr. Through its 6 Te, Cr shares a face with 1 Ba, edges with 2 Ag, 3 Ba and 4 Cr, and corners with 1 Ag and 6 Ba.", "The formation energy is relative to fcc Ag, bcc Ba, antiferromagnetic bcc Cr and trigonal Te.", "Calculated moments can open a gap as narrow as this crystal's in one that is really a metal, as r²SCAN's do in TaSe₂, though a real gap may also be wider."], "on_the_method": {"known_error": "On compounds with a large volume per atom in our tests, it missed measured formation enthalpies by 0.06 eV per atom and volumes by 1.7% on average. Its competing phases and elements may have used any of our builds. Put on one zero, their energies agreed within 0.13 meV per atom in nine of ten, but about one magnetic run in fifty ended in another state."}}, "run_times": {"relaxation_and_ground_state": ["The learned potential PET-OMat, first guess at the structure, which DFT may not use (12 atoms): 9 s on 4 vCPUs (Intel Xeon).", "r²SCAN+rVV10 single point, 4 runs (12 atoms, spin-polarised): from 13 s (36 k-points, light settings) to 19 s (32 k-points) on 4 vCPUs (AMD EPYC), summing to 65 s.", "r²SCAN+rVV10 single point, 14 runs (spin-polarised): from 8 s (12 atoms, 48 k-points, light settings) to 40 s (48 atoms, 18 k-points, light settings) on 16 vCPUs (AMD EPYC), summing to 3.9 min.", "r²SCAN+rVV10 relaxation (12 atoms, 60 k-points, spin-polarised, 6 steps): 26 s on 16 vCPUs (AMD EPYC).", "r²SCAN+rVV10 single point with band energies, 3 runs (24 atoms, spin-polarised): from 21 s (60 k-points, bands at 5 k-points) to 75 s (60 k-points, bands at 70 k-points) on 16 vCPUs (AMD EPYC), summing to 2.0 min.", "r²SCAN+rVV10+SOC single point with band energies (24 atoms, 18 k-points, bands at 13 k-points): 86 s on 16 vCPUs (AMD EPYC).", "Together these used 2.1 vCPU-hours."]}}